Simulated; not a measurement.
{"formula": "LiUO2(AsO4)", "space_group": "P-1", "property": "Bader charges", "method": {"name": "r²SCAN, with Bader's analysis of the density", "program": "our DFT code", "known_error": "In our tests on over 100 crystals, our DFT code's and VASP's mean charges of an element differed by 0.01 e in the median, and by about 0.3 e at most, in perchlorates, where our DFT code's match a calculation with all the electrons."}, "notes": ["Sites are numbered by element in the order of the structure's list, and are given only where an element's atoms differ by 0.05 e or more.", "A Bader charge is not an oxidation state: in a salt it's usually smaller, and in an alloy it also counts how the atoms share the space.", "Our own script averages the atoms' charges, and gives any maximum of the density on a bond between two like atoms of a non-metal or metalloid to those atoms.", "The values leave out spin–orbit coupling.", "The remaining notes are on the crystal's structure and ground state.", "Where empty 5f levels set the gap, that in r²SCAN can be far narrower than a hybrid functional's, and we haven't tested it against measurement.", "With spin–orbit coupling a gap in r²SCAN is usually too narrow, so it needn't be nearer the real one than the gap without."], "structure": {"cell": {"a": 5.044, "b": 5.338, "c": 10.11, "alpha": 89.42, "beta": 97.24, "gamma": 104.84}, "sites": [["Li", "2i", 0.0464, 0.4383, 0.7708], ["U", "1a", 0, 0, 0], ["U", "1h", 0.5, 0.5, 0.5], ["As", "2i", 0.4141, 0.0161, 0.7418], ["O", "2i", 0.1803, 0.4964, 0.3972], ["O", "2i", 0.189, 0.8284, 0.8364], ["O", "2i", 0.2302, 0.308, 0.9747], ["O", "2i", 0.2755, 0.8594, 0.1661], ["O", "2i", 0.286, 0.257, 0.6729], ["O", "2i", 0.4587, 0.8285, 0.6195]], "relaxed_in": "r²SCAN", "starting_structure": "a calculated one from the Materials Project"}, "values": {"mean_charges_e": {"Li": 0.92, "U": 3.09, "As": 2.86, "O": -1.15}, "charges_of_unlike_sites_e": {"U1": 3.07, "U2": 3.12, "O1": -0.98, "O2": -1.24, "O3": -0.94, "O4": -1.25, "O5": -1.25, "O6": -1.22}, "mean_basin_volumes_Å3": {"Li": 3.4, "U": 15.2, "As": 7.7, "O": 17.0}}, "ground_state": {"method": "r²SCAN", "program": "our DFT code", "energy_above_hull_meV_per_atom": 0, "magnetic_order": "none"}, "run_times": {"this_property": ["Our DFT code, r²SCAN single point with Bader charges (18 atoms, 168 k-points): 20 s on 16 vCPUs (AMD EPYC)."]}}